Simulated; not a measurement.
{"formula": "VF5", "space_group": "P2_12_12_1", "property": "orbital make-up of the electronic states", "method": {"name": "r²SCAN+rVV10, with Löwdin's projections of the states", "program": "our DFT code", "known_error": "In our tests on 61 crystals, our DFT code and VASP agreed within 0.05 eV on a centre and 1 point on a share nine times in ten, but another choice of orbitals often changes a share by 10 to 60% of itself, and typically moves a centre by 0.1 eV, or by 0.3 for an early metal's d and 0.7 for a metal's p."}, "notes": ["Our DFT code projects the states on free atoms' orbitals, made orthogonal by Löwdin's method, and our own script averages over energy, so counts and shares are approximate.", "A shell's centre is the mean energy of the middle 80% of its filled states, over all its element's atoms, and its marks are the means around their 10% and 90% points. Its count includes its share of the bonds, so a formally empty shell has one too.", "What a shell has below the lowest energy that is counted, as in the 2s bands of N, O and F, is left out, so its count can be short.", "Energies are from the valence-band top, and states are counted down to −12 eV. A shell may have gaps between its marks, so its centre is a mean and needn't be a level. Weight in a distant band can pull a mark far out, and the centre too.", "The shares of the highest filled and the lowest empty state are means over any states that are degenerate with them. Those within 0.3 eV can differ, since a flatter band nearby can outweigh that state.", "The rest of the states lies in shells that aren't named, such as most elements' outer s, or in no orbital, as between the atoms. Most metals' empty p shells aren't projected on, so their neighbours' counts and shares take in part of that weight.", "The remaining notes are on the crystal's structure and ground state.", "The gap of a halide in r²SCAN+rVV10 is typically 25 to 35% too narrow, by our tests."], "caution": "The crystal's structure or ground state is in some doubt; see the notes after the results.", "structure": {"cell": {"a": 4.721, "b": 5.187, "c": 12.226}, "sites": [["V", "4a", 0.2781, 0.1272, 0.3934], ["F", "4a", 0.0308, 0.814, 0.0382], ["F", "4a", 0.1307, 0.8644, 0.4582], ["F", "4a", -0.0998, 0.5936, 0.2265], ["F", "4a", -0.0797, 0.0299, 0.8559], ["F", "4a", 0.0946, 0.5672, 0.8642]], "relaxed_in": "r²SCAN+rVV10", "starting_structure": "a calculated one from the Materials Project"}, "values": {"filled_shells": {"V 3d": {"electrons_per_atom": 2.6, "centre_eV": -3.33, "lower_mark_eV": -4.2, "upper_mark_eV": -2.2}, "F 2p": {"electrons_per_atom": 5.4, "centre_eV": -1.75, "lower_mark_eV": -3.7, "upper_mark_eV": -0.3}}, "shares_within_0.3_eV_of_the_valence_band_top_percent": {"F 2p": 99, "V 3d": 1}, "shares_within_0.3_eV_of_the_conduction_band_bottom_percent": {"V 3d": 74, "F 2p": 24, "the rest": 2}, "shares_of_the_highest_filled_state_percent": {"F 2p": 99, "V 3d": 1}, "shares_of_the_lowest_empty_state_percent": {"V 3d": 76, "F 2p": 22, "the rest": 2}}, "ground_state": {"method": "r²SCAN+rVV10", "program": "our DFT code", "energy_above_hull_meV_per_atom": 0, "magnetic_order": "none"}, "notes_on_the_results": {"notes": ["The remaining notes are on the crystal's structure and ground state.", "The crystal's relaxation moved far from the starting structure."]}, "run_times": {"this_property": ["Our DFT code, r²SCAN+rVV10 single point with density of states (24 atoms, 90 k-points, 660-point k-mesh for the density of states): 56 s on 16 vCPUs (AMD EPYC)."]}}